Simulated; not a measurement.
{"formula": "Cs2KRhH6", "space_group": "Fm-3m", "property": "Bader charges", "method": {"name": "r²SCAN, with Bader's analysis of the density", "program": "our DFT code", "known_error": "In our tests on over 100 crystals, our DFT code's and VASP's mean charges of an element differed by 0.01 e in the median, and by about 0.3 e at most, in perchlorates, where our DFT code's match a calculation with all the electrons."}, "notes": ["A Bader charge is not an oxidation state: in a salt it's usually smaller, and in an alloy it also counts how the atoms share the space.", "Our own script averages the atoms' charges, and gives any maximum of the density on a bond between two like atoms of a non-metal or metalloid to those atoms.", "The remaining notes are on the crystal's structure and ground state.", "The gap in r²SCAN is typically 20 to 30% too narrow, by our tests."], "structure": {"cell": {"a": 8.846}, "sites": [["Cs", "8c", 0.25, 0.25, 0.25], ["K", "4a", 0, 0, 0], ["Rh", "4b", 0.5, 0.5, 0.5], ["H", "24e", 0.3103, 0, 0]], "relaxed_in": "r²SCAN", "starting_structure": "a calculated one from the Alexandria database"}, "values": {"mean_charges_e": {"Cs": 0.77, "K": 0.82, "Rh": 0.22, "H": -0.43}, "mean_basin_volumes_Å3": {"Cs": 35.9, "K": 21.8, "Rh": 18.2, "H": 10.2}}, "ground_state": {"method": "r²SCAN", "program": "our DFT code", "energy_above_hull_meV_per_atom": 6, "magnetic_order": "none"}, "run_times": {"this_property": ["Our DFT code, r²SCAN single point with Bader charges (10 atoms, 6×6×6 k-mesh): 7 s on 4 vCPUs (Intel Xeon)."]}}